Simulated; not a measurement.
{"subject": "A step of wet etching: the Si–Si bond of SiH₂(OH)–Si(SiH₃)₃, attacked in water by HF, with 3 further water molecules", "context": "The cluster is a free molecule that stands for one site of silicon, with no lattice to hold it. The etchant is met in dilute HF. Clusters and etchants are crossed systematically, so this needn't be a workable etch, and one step's rate isn't a film's etch rate.", "cluster_smiles": "O[SiH2:1][Si:2]([SiH3])([SiH3])[SiH3]", "etchant_smiles": "[FH:3]", "numbered_atoms": "1 is the centre, 2 leaves it, and 3 or an atom like it attacks. Protons on N, O, S and halogens are free to move, so the names are of the starting forms.", "total_charge": 0, "method": {"search": "A learned potential (OrbMol-v2), with a correction for the solvent that we fitted to DFT, searched at random for the complexes, intermediates and saddles, with protons passing directly or by way of the other molecules. It kept only paths on which the named etchant breaks the named bond, though a water may bind the centre too, and which leave the cluster's other bonds whole. So an attack by another of the molecules, on another bond or on a capping group may be faster. Most of that search ran on a quicker network that we taught to copy the potential, which then refined the lowest. All structures are closed shells, so no path by way of radicals, or of the solid's own electrons and holes, was searched.", "structures_and_vibrations": "B3LYP-D4 in PySCF, in a C-PCM continuum of water with SMD's radii (but at least 2 Å for metals), then converged the lowest candidates, followed each saddle downhill to both its ends by relaxations in short steps, and gave the vibrations, by differences of its forces. Its basis is def2-SVP on H to F, and def2-TZVP on heavier atoms without the main groups' f functions, with diffuse functions on N, chalcogens and halogens. Every structure, vibration and energy here is from DFT or beyond. ", "energies": "Final energies are single points by PySCF, in the def2-TZVPD basis with density fitting, in SMD's continuum of water at 25 °C, with SMD18's radii for Br and I and at least 2 Å for each metal. Elements past Kr have def2's scalar-relativistic core potentials, and there is no other relativity, no spin–orbit coupling and no counterpoise correction. The second continuum is C-PCM, with 1.2 times the van der Waals radii (1.32 Å for H, and at least 2.4 Å for metals) and no surface tensions. The values in a vacuum are on the same structures. There most ions with two or more negative charges don't bind their last electrons, which only the basis holds in. CCSD(T) is a composite estimate of its basis limit in a vacuum, with ωB97M-V's solvation energy added: Hartree–Fock in quadruple zeta, MP2's correlation extrapolated from triple and quadruple zeta (both by PySCF), and Psi4's DLPNO-CCSD(T) less its local MP2 in triple zeta, with its normal cut-offs, but for a tight one on pairs and looser ones on triples. The bases are jun-cc-pV(n+d)Z for H, B to F and Al to Cl, cc-pwCVnZ for the d block, and aug-cc-pwCVnZ less its highest diffuse shell for the heavier p block, with core potentials from Cu on. The d block's outer cores and the heavier p block's d shells are correlated, and other cores are frozen. On 14 small reactions of ours, the local approximation was 0.014 eV (0.6% of their mean size) from canonical CCSD(T) on average, and at most 0.04 eV (3%), and bound every complex a little too weakly.", "charges_and_bond_orders": "Charges, Wiberg's bond orders (both in intrinsic atomic orbitals) and frontier levels are ωB97M-V's in SMD. Atoms are numbered by their lines in that point's own structure, and angles are in degrees.", "free_energies": "A free energy adds to each method's energy the zero-point and thermal terms of a rigid rotor and harmonic oscillator, with Grimme's free-rotor entropy for soft modes, at 1 mol/L. Each state is the lowest arrangement that was found for it, with no symmetry number or entropy of conformers, so values are for one bond. Changes of conformer and of hydrogen bonds, the moves of protons away from an intermediate's centre or within the reactants' and products' complexes, and a metal's uptake of water are all taken to be fast.", "barriers_and_rates": "The barrier is the largest rise in free energy along the path, from the separate reactants, their complex, or any intermediate that is reached before that rise's top. B3LYP-D4, with estimated thermal terms, judges which minima off the path are so reached. But where such a minimum seemed deep enough to raise the barrier, and its way in lay within about 30 kJ/mol of that top, ωB97M-V at 25 °C settles it for all methods. Every method's barrier is along the path that is lowest by ωB97M-V, which needn't be its own lowest. Rates are Eyring's, with no tunnelling or recrossing. The continuum is that of pure water at 25 °C at every temperature, which is a rough stand-in for a hot or concentrated bath, and its own entropy is counted in the energy. Bringing molecules together costs a gas's entropy here, so a barrier from the separate reactants probably grows too fast with temperature, by roughly 15 kJ/mol in 100 K, and these rates give no reliable activation energy."}, "known_errors": "These calculations missed their check against measurements, in every method. On 31 measured rates of molecules in water, ωB97M-V's barriers are 13 kJ/mol (17%) off on average, which is over a hundredfold in rate. It orders 49 of 53 clearly different pairs of molecules' rates rightly, but its differences are about as far off as the measured ones are large. Against 19 etch rates of Si, Ge and their compounds, each taken as one site's barrier, it's 27 kJ/mol (30%) off, and orders only 16 of 21 clear pairs rightly, so it doesn't predict selectivities. Its 22 activation energies are 30 kJ/mol (51%) too low on average. No molecule tested an oxidation, fluoride's attack on Si, or any bond of Si or Ge but Si–O, and nothing tested HfO₂, ZrO₂, a low-k film or any III–V compound but AlN. For Si–Si and Si–H bonds, ωB97M-V's barriers are 4 kJ/mol (5%) off on average against five etch rates of silicon, in baths with no oxidant. In our own tests, three new searches in place of the one, with an earlier and less thorough way of following them up, moved 102 barriers by 4 kJ/mol (6%) on average, 13 of them by over 10, and by at most 26. Converging and vibrating the structures again in a triple-zeta basis on every atom moved 21 smaller cases' barriers by 1.2 kJ/mol (1.4%) on average, and by at most 4. The forces leave out the grid's response. Adding it, on a finer grid, moved 34 structures' free energies by 0.3 kJ/mol on average (0.4% of a typical barrier), and by at most 3.", "separate_reactants": {"about": "The zero of every level is the cluster alone at 1 mol/L, and the etchant together with its waters at 1 mol/L, each in the continuum.", "cluster": {"centre": "Si2", "centre's_charge": 0.9, "centre's_neighbours": [{"atoms": "Si2–Si3", "group": "Si(Si)(Si)(Si), which leaves", "length_ang": 2.339, "bond_order": 0.96, "charge": -0.23}, {"atoms": "Si2–O1", "group": "OH", "length_ang": 1.668, "bond_order": 0.75, "charge": -0.91, "hydrogen_bonds_accepted": 0, "angle_from_the_leaving_atom": 106}, {"atoms": "Si2–H8", "group": "H", "length_ang": 1.489, "bond_order": 0.91, "charge": -0.17, "angle_from_the_leaving_atom": 111}, {"atoms": "Si2–H9", "group": "H", "length_ang": 1.489, "bond_order": 0.91, "charge": -0.17, "angle_from_the_leaving_atom": 111}], "highest_filled_eV": -9.664, "lowest_empty_eV": 0.653}, "etchant_with_its_waters": {"molecules": "HF + 3 H₂O", "highest_filled_eV": -11.694}}, "mechanism": "associative: the centre takes a new group, and the bond breaks afterwards", "lowest_path_found": [{"point": "the reactants' complex", "molecules": "Si₅H₁₂O + HF + 3 H₂O", "free_energy_at_25_C_kJ_per_mol": {"ωB97M-V": 19.3, "PBE0-D3(BJ)": 12.0, "r²SCAN-D4": 13.7, "LC-ωPBE-D3(BJ)": 17.0, "ωB97M-V in C-PCM": 23.5}, "energy_without_thermal_terms_by_ωB97M-V_kJ_per_mol": -36.8, "centre": "Si2", "centre's_charge": 0.9, "centre's_neighbours": [{"atoms": "Si2–Si3", "group": "Si(Si)(Si)(Si), which leaves", "length_ang": 2.348, "bond_order": 0.94, "charge": -0.25}, {"atoms": "Si2–O1", "group": "OH", "length_ang": 1.663, "bond_order": 0.75, "charge": -0.9, "hydrogen_bonds_accepted": 1, "angle_from_the_leaving_atom": 113}, {"atoms": "Si2–H12", "group": "H", "length_ang": 1.484, "bond_order": 0.93, "charge": -0.15, "angle_from_the_leaving_atom": 110}, {"atoms": "Si2–H13", "group": "H", "length_ang": 1.489, "bond_order": 0.91, "charge": -0.16, "angle_from_the_leaving_atom": 109}]}, {"point": "saddle 1", "what": "Between the two ends of its descents, Si2–F7 forms, H28 moves from F7 to O10 and H29 moves from O10 to O8.", "unstable_mode_per_cm": "548i", "that_mode_mostly_changes": ["O8–H29", "O10–H29"], "free_energy_at_25_C_kJ_per_mol": {"ωB97M-V": 52.6, "PBE0-D3(BJ)": 53.3, "r²SCAN-D4": 46.8, "LC-ωPBE-D3(BJ)": 52.4, "ωB97M-V in C-PCM": 65.3}, "energy_without_thermal_terms_by_ωB97M-V_kJ_per_mol": -10.3, "centre": "Si2", "centre's_charge": 0.94, "centre's_neighbours": [{"atoms": "Si2–Si3", "group": "Si(Si)(Si)(Si), which leaves", "length_ang": 2.371, "bond_order": 0.9, "charge": -0.24}, {"atoms": "Si2–O1", "group": "OH", "length_ang": 1.779, "bond_order": 0.55, "charge": -0.91, "hydrogen_bonds_accepted": 1, "angle_from_the_leaving_atom": 97}, {"atoms": "Si2–F7", "group": "F", "length_ang": 1.947, "bond_order": 0.31, "charge": -0.65, "hydrogen_bonds_accepted": 1, "angle_from_the_leaving_atom": 86}, {"atoms": "Si2–H12", "group": "H", "length_ang": 1.486, "bond_order": 0.9, "charge": -0.18, "angle_from_the_leaving_atom": 114}, {"atoms": "Si2–H13", "group": "H", "length_ang": 1.48, "bond_order": 0.9, "charge": -0.19, "angle_from_the_leaving_atom": 126}], "other_changing_bonds": [{"atoms": "F7–H28", "length_ang": 1.516, "bond_order": 0.16}, {"atoms": "O8–H29", "length_ang": 1.221, "bond_order": 0.41}, {"atoms": "O10–H29", "length_ang": 1.199, "bond_order": 0.43}]}, {"point": "intermediate 1", "what": "an adduct", "molecules": "Si₅H₁₂OF⁻ + H₃O⁺ + 2 H₂O", "free_energy_at_25_C_kJ_per_mol": {"ωB97M-V": 48.2, "PBE0-D3(BJ)": 47.5, "r²SCAN-D4": 41.9, "LC-ωPBE-D3(BJ)": 51.3, "ωB97M-V in C-PCM": 59.4}, "energy_without_thermal_terms_by_ωB97M-V_kJ_per_mol": -18.1, "centre": "Si2", "centre's_charge": 1.01, "centre's_neighbours": [{"atoms": "Si2–Si3", "group": "Si(Si)(Si)(Si), which leaves", "length_ang": 2.366, "bond_order": 0.89, "charge": -0.24}, {"atoms": "Si2–O1", "group": "OH", "length_ang": 1.735, "bond_order": 0.63, "charge": -0.84, "hydrogen_bonds_accepted": 1, "angle_from_the_leaving_atom": 121}, {"atoms": "Si2–F7", "group": "F", "length_ang": 1.813, "bond_order": 0.36, "charge": -0.65, "hydrogen_bonds_accepted": 1, "angle_from_the_leaving_atom": 90}, {"atoms": "Si2–H12", "group": "H", "length_ang": 1.546, "bond_order": 0.79, "charge": -0.29, "angle_from_the_leaving_atom": 92}, {"atoms": "Si2–H13", "group": "H", "length_ang": 1.494, "bond_order": 0.88, "charge": -0.2, "angle_from_the_leaving_atom": 119}]}, {"point": "saddle 2", "what": "Between the two ends of its descents, Si2–Si3 breaks.", "unstable_mode_per_cm": "25i", "that_mode_mostly_changes": ["Si2–Si3"], "free_energy_at_25_C_kJ_per_mol": {"ωB97M-V": 46.7, "PBE0-D3(BJ)": 51.1, "r²SCAN-D4": 50.5, "LC-ωPBE-D3(BJ)": 68.9, "ωB97M-V in C-PCM": 61.8}, "energy_without_thermal_terms_by_ωB97M-V_kJ_per_mol": -10.5, "note": "By ωB97M-V, with the thermal terms, it lies under a neighbouring minimum, and so is no barrier from that side.", "centre": "Si2", "centre's_charge": 1.38, "centre's_neighbours": [{"atoms": "Si2–Si3", "group": "Si(Si)(Si)(Si), which leaves", "length_ang": 3.208, "bond_order": 0.19, "charge": -0.51}, {"atoms": "Si2–O1", "group": "OH", "length_ang": 1.671, "bond_order": 0.69, "charge": -0.87, "hydrogen_bonds_accepted": 1, "angle_from_the_leaving_atom": 81}, {"atoms": "Si2–F7", "group": "F", "length_ang": 1.637, "bond_order": 0.59, "charge": -0.6, "hydrogen_bonds_accepted": 0, "angle_from_the_leaving_atom": 174}, {"atoms": "Si2–H12", "group": "H", "length_ang": 1.47, "bond_order": 0.87, "charge": -0.2, "angle_from_the_leaving_atom": 71}, {"atoms": "Si2–H13", "group": "H", "length_ang": 1.47, "bond_order": 0.88, "charge": -0.18, "angle_from_the_leaving_atom": 81}]}, {"point": "intermediate 2", "what": "an intermediate with the bond broken and a new group on the centre", "molecules": "Si₄H₉⁻ + SiH₃OF + H₃O⁺ + 2 H₂O", "free_energy_at_25_C_kJ_per_mol": {"ωB97M-V": 38.7, "PBE0-D3(BJ)": 43.0, "r²SCAN-D4": 36.2, "LC-ωPBE-D3(BJ)": 60.6, "ωB97M-V in C-PCM": 51.2}, "energy_without_thermal_terms_by_ωB97M-V_kJ_per_mol": -21.2, "centre": "Si2", "centre's_charge": 1.45, "centre's_neighbours": [{"atoms": "Si2–Si3", "group": "Si(Si)(Si)(Si), which leaves", "length_ang": 4.866, "bond_order": 0, "charge": -0.5}, {"atoms": "Si2–O1", "group": "OH", "length_ang": 1.632, "bond_order": 0.79, "charge": -0.89, "hydrogen_bonds_accepted": 1, "angle_from_the_leaving_atom": 65}, {"atoms": "Si2–F7", "group": "F", "length_ang": 1.628, "bond_order": 0.61, "charge": -0.6, "hydrogen_bonds_accepted": 0, "angle_from_the_leaving_atom": 147}, {"atoms": "Si2–H12", "group": "H", "length_ang": 1.47, "bond_order": 0.89, "charge": -0.18, "angle_from_the_leaving_atom": 106}, {"atoms": "Si2–H13", "group": "H", "length_ang": 1.473, "bond_order": 0.87, "charge": -0.2, "angle_from_the_leaving_atom": 55}]}, {"point": "saddle 3", "what": "Between the two ends of its descents, H25 moves from O8 to Si3.", "unstable_mode_per_cm": "346i", "that_mode_mostly_changes": ["Si3–H25", "O8–H25"], "free_energy_at_25_C_kJ_per_mol": {"ωB97M-V": 36.5, "PBE0-D3(BJ)": 39.5, "r²SCAN-D4": 30.3, "LC-ωPBE-D3(BJ)": 55.9, "ωB97M-V in C-PCM": 44.6}, "energy_without_thermal_terms_by_ωB97M-V_kJ_per_mol": -16.0, "note": "By ωB97M-V, with the thermal terms, it lies under a neighbouring minimum, and so is no barrier from that side.", "centre": "Si2", "centre's_charge": 1.45, "centre's_neighbours": [{"atoms": "Si2–Si3", "group": "Si(Si)(Si)(Si), which leaves", "length_ang": 4.773, "bond_order": 0, "charge": -0.44}, {"atoms": "Si2–O1", "group": "OH", "length_ang": 1.631, "bond_order": 0.79, "charge": -0.9, "hydrogen_bonds_accepted": 1, "angle_from_the_leaving_atom": 64}, {"atoms": "Si2–F7", "group": "F", "length_ang": 1.628, "bond_order": 0.61, "charge": -0.6, "hydrogen_bonds_accepted": 0, "angle_from_the_leaving_atom": 147}, {"atoms": "Si2–H12", "group": "H", "length_ang": 1.473, "bond_order": 0.87, "charge": -0.2, "angle_from_the_leaving_atom": 56}, {"atoms": "Si2–H13", "group": "H", "length_ang": 1.47, "bond_order": 0.89, "charge": -0.19, "angle_from_the_leaving_atom": 106}], "other_changing_bonds": [{"atoms": "Si3–H25", "length_ang": 1.951, "bond_order": 0.39}, {"atoms": "O8–H25", "length_ang": 1.144, "bond_order": 0.5}]}, {"point": "the products' complex", "molecules": "Si₄H₁₀ + SiH₃OF + 3 H₂O", "free_energy_at_25_C_kJ_per_mol": {"ωB97M-V": -86.0, "PBE0-D3(BJ)": -63.9, "r²SCAN-D4": -75.9, "LC-ωPBE-D3(BJ)": -71.1, "ωB97M-V in C-PCM": -84.1}, "energy_without_thermal_terms_by_ωB97M-V_kJ_per_mol": -135.9, "centre": "Si2", "centre's_charge": 1.44, "centre's_neighbours": [{"atoms": "Si2–Si3", "group": "SiH(Si)(Si)(Si), which leaves", "length_ang": 3.936, "bond_order": 0, "charge": 0.0}, {"atoms": "Si2–O1", "group": "OH", "length_ang": 1.624, "bond_order": 0.81, "charge": -0.9, "hydrogen_bonds_accepted": 1}, {"atoms": "Si2–F7", "group": "F", "length_ang": 1.629, "bond_order": 0.61, "charge": -0.6, "hydrogen_bonds_accepted": 0}, {"atoms": "Si2–H12", "group": "H", "length_ang": 1.472, "bond_order": 0.89, "charge": -0.19}, {"atoms": "Si2–H13", "group": "H", "length_ang": 1.475, "bond_order": 0.88, "charge": -0.2}]}], "barrier": {"at_25_C_kJ_per_mol": {"ωB97M-V": 52.6, "PBE0-D3(BJ)": 53.3, "r²SCAN-D4": 50.5, "LC-ωPBE-D3(BJ)": 68.9, "ωB97M-V in C-PCM": 65.3}, "range_over_the_methods_kJ_per_mol": 18.4, "that_range_as_percent_of_ωB97M-V's_barrier": 35, "by_ωB97M-V_it_runs": "from the separate reactants to saddle 1", "its_parts_by_ωB97M-V_kJ_per_mol": {"energy_in_a_vacuum": 8.8, "the_continuum": -19.1, "zero_point_energy": 6.0, "thermal_enthalpy": -3.3, "minus_T_times_entropy": 60.2}, "the_same_rise_by_the_structures'_B3LYP-D4_kJ_per_mol": 66.5}, "rates": [{"celsius": 25, "barrier_by_ωB97M-V_kJ_per_mol": 52.6, "log10_of_the_rate_per_second_with_1_mol_per_L_of_etchant": {"ωB97M-V": 3.6, "PBE0-D3(BJ)": 3.5, "r²SCAN-D4": 4.0, "LC-ωPBE-D3(BJ)": 0.7, "ωB97M-V in C-PCM": 1.3}, "log10_of_the_dilute_rate_constant_from_the_separate_reactants_by_ωB97M-V_L_per_mol_s": 3.6}, {"celsius": 80, "barrier_by_ωB97M-V_kJ_per_mol": 63.6, "log10_of_the_rate_per_second_with_1_mol_per_L_of_etchant": {"ωB97M-V": 3.5, "PBE0-D3(BJ)": 3.4, "r²SCAN-D4": 4.0, "LC-ωPBE-D3(BJ)": 1.3, "ωB97M-V in C-PCM": 1.6}}], "other_minima": [{"point": "intermediate 3", "what": "an adduct", "molecules": "Si₅H₁₃OF + 3 H₂O", "free_energy_at_25_C_kJ_per_mol": {"ωB97M-V": 9.7, "PBE0-D3(BJ)": 16.1, "r²SCAN-D4": 16.6, "LC-ωPBE-D3(BJ)": 14.2, "ωB97M-V in C-PCM": 14.8}, "energy_without_thermal_terms_by_ωB97M-V_kJ_per_mol": -53.3, "centre": "Si2", "centre's_charge": 0.95, "centre's_neighbours": [{"atoms": "Si2–Si3", "group": "Si(Si)(Si)(Si), which leaves", "length_ang": 2.356, "bond_order": 0.93, "charge": -0.23}, {"atoms": "Si2–O1", "group": "OH₂", "length_ang": 2.126, "bond_order": 0.29, "charge": -0.74, "hydrogen_bonds_accepted": 0, "angle_from_the_leaving_atom": 91}, {"atoms": "Si2–F7", "group": "F", "length_ang": 1.713, "bond_order": 0.48, "charge": -0.66, "hydrogen_bonds_accepted": 0, "angle_from_the_leaving_atom": 95}, {"atoms": "Si2–H12", "group": "H", "length_ang": 1.479, "bond_order": 0.91, "charge": -0.17, "angle_from_the_leaving_atom": 118}, {"atoms": "Si2–H13", "group": "H", "length_ang": 1.479, "bond_order": 0.91, "charge": -0.17, "angle_from_the_leaving_atom": 119}]}], "net_reaction": {"about": "That bond's reaction with the neutral reagent, between separate molecules in the continuum with no explicit water, each at 1 mol/L but for water, which is pure. Against eight measured equilibria, ωB97M-V's net reactions are 28 kJ/mol (109%) too favourable for the four in which HF replaces a borate's OH, and 6 (47%) off on average for the rest. Against the NBS tables (Wagman et al., J. Phys. Chem. Ref. Data 11, Suppl. 2, 1982), ωB97M-V in SMD hydrates a lone HF 14 kJ/mol (43%) too weakly, and a water 4 kJ/mol (16%) too strongly, which by itself makes the side with HF too high.", "smiles": "F + O[SiH2][Si]([SiH3])([SiH3])[SiH3] >> O[SiH2]F + [SiH3][SiH]([SiH3])[SiH3]", "free_energy_at_25_C_kJ_per_mol": {"ωB97M-V": -138.2, "PBE0-D3(BJ)": -115.4, "r²SCAN-D4": -133.1, "LC-ωPBE-D3(BJ)": -121.6, "CCSD(T)": -133.6, "ωB97M-V in C-PCM": -139.7}, "energy_without_thermal_terms_by_ωB97M-V_kJ_per_mol": -127.9}, "other_saddles_or_held_points": {"about": "These are the structures' own B3LYP-D4 energies, with no thermal terms, above the reactants' complex. None is on the paths above.", "list": [{"between": ["the reactants' complex", "intermediate 3"], "is_a_saddle": true, "energy_kJ_per_mol": 52.9, "changing_bonds_ang": ["O–H 1.57", "Si–F 1.89", "F–H 1.50", "O–H 1.16", "O–H 1.27"]}, {"between": ["intermediate 3", "intermediate 2"], "is_a_saddle": true, "energy_kJ_per_mol": 66.3, "changing_bonds_ang": ["O–H 1.16", "Si–Si 2.82", "O–H 1.27"]}, {"between": ["the reactants' complex", "intermediate 2"], "is_a_saddle": true, "energy_kJ_per_mol": 81.6, "changing_bonds_ang": ["Si–Si 2.74"]}]}, "starts_in_the_search": 8764, "doubts": ["Some of these results are doubtful; see the notes after them."], "series": ["SiH₂(OH) bound to a larger piece of Si or SiGe, in which what changes is the group that leaves", "SiH₂(OH)–Si(SiH₃)₃ with each etchant"], "structures_ang": {"the separate cluster": ["O 1.822 -0.106 2.356", "Si 1.155 -1.218 1.306", "Si -0.151 0.014 -0.194", "Si -1.883 1.068 0.984", "Si 1.201 1.629 -1.225", "Si -1.049 -1.424 -1.813", "H 2.390 -0.429 3.073", "H 2.227 -1.968 0.597", "H 0.332 -2.208 2.053", "H -2.735 0.057 1.664", "H -2.736 1.860 0.059", "H -1.326 1.985 2.014", "H 0.416 2.407 -2.219", "H 2.340 0.979 -1.926", "H 1.745 2.571 -0.212", "H -1.889 -2.471 -1.175", "H 0.038 -2.091 -2.579", "H -1.894 -0.655 -2.764"], "the reactants' complex": ["O 0.369 -1.258 1.885", "Si 1.083 0.243 1.924", "Si 0.646 1.510 -0.005", "Si -1.609 2.148 -0.099", "Si 1.975 3.442 0.074", "Si 1.184 0.290 -1.935", "F -0.773 -3.616 -1.523", "O -2.337 -1.529 1.547", "O 1.294 -3.066 0.169", "O -2.437 -1.947 -1.071", "H 0.726 -1.927 1.230", "H 0.525 0.927 3.117", "H 2.555 0.105 2.094", "H -1.806 3.204 -1.127", "H -2.471 0.990 -0.452", "H -2.054 2.685 1.215", "H 1.708 4.301 -1.110", "H 1.683 4.232 1.300", "H 3.419 3.085 0.081", "H 1.222 1.187 -3.120", "H 0.170 -0.767 -2.180", "H 2.516 -0.356 -1.792", "H -2.197 -1.115 -1.511", "H -2.763 -0.702 1.820", "H -1.375 -1.400 1.734", "H 2.057 -2.759 -0.344", "H 0.601 -3.272 -0.496", "H -1.487 -2.890 -1.337", "H -2.425 -1.745 -0.088"], "saddle 1": ["O 1.716 1.157 -1.635", "Si 0.677 1.699 -0.297", "Si 0.784 -0.305 0.964", "Si 3.022 -0.912 1.328", "Si -0.182 -2.175 -0.066", "Si -0.233 -0.106 3.064", "F -0.695 2.251 0.970", "O -2.535 0.252 -2.118", "O -0.140 -0.138 -3.122", "O -2.782 1.088 0.137", "H 2.574 0.765 -1.414", "H 1.523 2.799 0.233", "H -0.371 2.046 -1.284", "H 3.132 -2.266 1.937", "H 3.781 -0.930 0.046", "H 3.704 0.051 2.237", "H 0.504 -2.525 -1.340", "H -1.623 -1.962 -0.364", "H -0.080 -3.357 0.835", "H 0.037 -1.305 3.909", "H -1.711 0.020 2.941", "H 0.274 1.080 3.806", "H -2.945 0.338 0.735", "H -2.955 0.885 -2.724", "H -1.590 0.109 -2.458", "H 0.624 0.266 -2.630", "H 0.076 -1.079 -3.213", "H -1.969 1.578 0.499", "H -2.617 0.677 -0.976"], "intermediate 1": ["O -0.869 1.425 -1.878", "Si -1.837 0.265 -1.025", "Si -1.075 -0.688 1.001", "Si -2.584 -0.229 2.734", "Si -0.636 -2.988 0.950", "Si 0.937 0.355 1.603", "F -0.891 -0.977 -1.947", "O 2.969 2.755 -0.842", "O 1.737 -1.295 -2.051", "O 1.591 1.232 -2.435", "H -1.087 2.335 -1.624", "H -2.571 1.407 -0.284", "H -3.070 -0.284 -1.664", "H -2.180 -0.890 4.006", "H -2.669 1.234 2.996", "H -3.955 -0.704 2.399", "H 0.505 -3.291 0.044", "H -0.291 -3.525 2.296", "H -1.818 -3.750 0.458", "H 1.299 0.098 3.024", "H 2.063 -0.130 0.759", "H 0.850 1.832 1.425", "H 1.790 0.239 -2.265", "H 2.465 2.979 -0.042", "H 3.772 2.319 -0.513", "H 0.754 -1.334 -1.955", "H 2.088 -1.529 -1.177", "H 0.582 1.342 -2.210", "H 2.131 1.797 -1.784"], "saddle 2": ["O 1.125 -1.312 1.868", "Si 0.867 0.213 2.499", "Si -1.568 0.091 0.413", "Si -3.555 -0.799 -0.465", "Si -0.654 0.858 -1.605", "Si -2.453 2.149 1.121", "F 2.207 0.341 3.430", "O 2.871 -1.578 -0.104", "O 3.337 0.864 -0.711", "O 1.435 -2.570 -1.976", "H 0.327 -1.611 1.387", "H 1.006 1.320 1.542", "H -0.254 0.297 3.447", "H -3.309 -2.043 -1.259", "H -4.508 -1.204 0.615", "H -4.352 0.089 -1.372", "H -1.497 1.717 -2.495", "H -0.212 -0.270 -2.492", "H 0.594 1.660 -1.383", "H -3.178 2.976 0.104", "H -3.425 1.976 2.246", "H -1.388 3.050 1.664", "H 1.950 -2.858 -2.748", "H 2.261 -1.533 0.695", "H 2.317 -1.978 -0.875", "H 3.654 1.363 0.060", "H 2.486 1.276 -0.942", "H 0.833 -1.883 -2.314", "H 3.085 -0.601 -0.353"], "intermediate 2": ["O 2.320 -0.065 1.323", "Si 1.956 1.309 2.124", "Si -1.372 -0.103 -1.133", "Si -3.329 0.424 -2.315", "Si -0.386 2.026 -1.164", "Si -2.281 -0.082 1.034", "F 2.509 1.184 3.651", "O 1.018 -2.429 1.505", "O 2.914 -0.626 -1.305", "O 0.941 -2.242 -1.137", "H 1.823 -0.911 1.479", "H 2.709 2.407 1.499", "H 0.507 1.535 2.254", "H -3.056 0.715 -3.756", "H -4.304 -0.710 -2.313", "H -4.100 1.606 -1.814", "H -1.181 3.150 -0.576", "H -0.055 2.464 -2.556", "H 0.921 2.059 -0.439", "H -3.424 -1.041 1.152", "H -1.294 -0.531 2.065", "H -2.808 1.224 1.540", "H 0.101 -1.610 -1.262", "H 1.489 -3.160 1.938", "H 0.952 -2.443 -0.150", "H 2.708 0.114 -1.899", "H 2.817 -0.264 -0.392", "H 1.756 -1.619 -1.288", "H 0.147 -2.383 1.935"], "saddle 3": ["O 0.361 0.978 -2.391", "Si 1.951 0.614 -2.425", "Si -0.349 -0.431 1.624", "Si -0.476 -1.000 3.896", "Si 1.554 0.939 1.662", "Si 0.514 -2.431 0.746", "F 2.353 0.144 -3.931", "O -2.495 0.718 -0.269", "O -1.146 2.821 -0.989", "O -1.655 -0.809 -2.320", "H -2.063 1.602 -0.539", "H 2.299 -0.525 -1.559", "H 2.702 1.852 -2.166", "H 0.776 -1.569 4.484", "H -0.819 0.179 4.748", "H -1.540 -2.016 4.156", "H 1.340 2.150 2.512", "H 2.807 0.303 2.172", "H 1.902 1.471 0.310", "H 1.916 -2.773 1.137", "H 0.498 -2.438 -0.749", "H -0.318 -3.604 1.156", "H -0.338 0.270 -2.405", "H -2.339 0.115 -1.051", "H -1.785 0.299 0.524", "H -1.590 3.446 -1.583", "H -0.513 2.322 -1.555", "H -1.381 -1.704 -2.055", "H -2.167 -0.923 -3.138"], "the products' complex": ["O -0.816 -0.007 1.656", "Si -1.338 1.468 2.093", "Si 0.219 1.352 -1.520", "Si -0.040 -0.966 -1.811", "Si 0.321 2.397 -3.618", "Si 2.186 1.799 -0.324", "F -1.700 1.468 3.681", "O 1.382 -1.585 2.211", "O -0.165 -3.751 1.493", "O -2.298 -2.093 1.167", "H 2.086 -1.389 1.575", "H -0.233 2.427 1.935", "H -2.587 1.851 1.408", "H 0.631 -1.730 -0.732", "H -1.480 -1.335 -1.835", "H 0.566 -1.369 -3.109", "H 0.447 3.873 -3.478", "H 1.501 1.894 -4.370", "H -0.901 2.105 -4.416", "H 2.215 1.060 0.964", "H 3.357 1.372 -1.135", "H 2.318 3.253 -0.040", "H -1.449 -0.765 1.441", "H -0.235 -4.346 2.255", "H 0.683 -0.917 2.024", "H 0.469 -3.044 1.773", "H -2.598 -2.138 0.245", "H -1.589 -2.784 1.249", "H -0.951 1.901 -0.782"], "intermediate 3": ["O 1.251 -1.338 -0.657", "Si 0.999 -1.570 1.441", "Si -0.358 0.353 1.535", "Si -1.724 0.206 3.436", "Si 1.005 2.238 1.831", "Si -1.733 0.753 -0.319", "F 0.912 -1.907 3.118", "O 0.421 0.143 -3.971", "O -0.621 -2.040 -2.540", "O 2.138 0.844 -1.945", "H 1.617 -0.498 -1.047", "H 2.466 -1.385 1.409", "H 0.412 -2.853 0.996", "H -2.704 1.327 3.472", "H -0.920 0.266 4.686", "H -2.494 -1.067 3.442", "H 1.908 2.053 2.999", "H 0.186 3.458 2.068", "H 1.850 2.483 0.631", "H -2.735 1.799 0.022", "H -2.473 -0.474 -0.719", "H -0.956 1.228 -1.492", "H -0.283 0.789 -4.135", "H -0.027 -0.612 -3.528", "H 0.531 -1.631 -1.267", "H -0.474 -2.908 -2.950", "H -1.560 -2.032 -2.290", "H 1.524 0.713 -2.710", "H 1.842 1.662 -1.516"]}, "notes_on_the_results": {"doubts": ["For saddle 2: the surface is so flat that the vibrations don't confirm it as a saddle."]}, "run_times": ["search by a learned potential (OrbMol-v2) plus a model of solvation (29 atoms): 875 s on 32 vCPUs (AMD EPYC).", "convergence of saddles, with the descents to their ends, by B3LYP-D4 in C-PCM water, in PySCF, 6 runs (29 atoms): 362 to 1,205 s each on 8 vCPUs (AMD EPYC, Intel Xeon).", "relaxation of the lowest candidates by B3LYP-D4 in C-PCM water, in PySCF, 6 runs (18 to 29 atoms): 91 to 595 s each on 8 vCPUs (AMD EPYC, Intel Xeon).", "vibrations by B3LYP-D4 in C-PCM water, in PySCF, 8 runs (29 atoms): 586 to 778 s each on 32 vCPUs (AMD EPYC).", "def2-TZVPD single points in PySCF, in four functionals in SMD water, and in ωB97M-V also in C-PCM and a vacuum, 16 runs (2 to 29 atoms): 11 to 1,149 s each on 4 vCPUs (AMD EPYC, Intel Xeon).", "search by a learned potential (OrbMol-v2) plus a model of solvation, 3 runs (11 to 18 atoms): 27 to 238 s each on 16 vCPUs (AMD EPYC).", "vibrations by B3LYP-D4 in C-PCM water, in PySCF, 2 runs (14 to 18 atoms): 98 to 289 s each on 16 vCPUs (AMD EPYC).", "relaxation of the lowest candidates by B3LYP-D4 in C-PCM water, in PySCF, 4 runs (2 to 14 atoms): 12 to 117 s each on 4 vCPUs (AMD EPYC, Intel Xeon).", "vibrations by B3LYP-D4 in C-PCM water, in PySCF, 3 runs (2 to 11 atoms): 7 to 113 s each on 4 vCPUs (AMD EPYC).", "search by a learned potential (OrbMol-v2) plus a model of solvation, 2 runs (2 to 6 atoms): 11 to 99 s each on 4 vCPUs (AMD EPYC)."]}